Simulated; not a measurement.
{"title": "The residual resistivity of RhAl (CsCl type) with Ti on sites of Al, 6.1 for each 100 of all its sites, which is 12% of its Al sites", "composition, at.%": {"Rh": 50.0, "Al": 43.9, "Ti": 6.1}, "the perfect crystal": "RhAl (CsCl type), Pm-3m (221)", "series": ["The residual resistivity of RhAl (CsCl type) with Ti on sites of Al", "The residual resistivity of RhAl (CsCl type) with defects, about 6 for each 100 of all the crystal's sites", "The residual resistivity of aluminides with Ti on sites of Al, about 6 for each 100 of all the crystal's sites"], "method": "The Kubo–Greenwood formula, summed by our own script on the levels and velocities of plane-wave PAW DFT in VASP 6.6.1, in r²SCAN, PBEsol and LDA, all on structures that PBEsol relaxed at 400 eV on 2×2×2 k-points. Each method has one self-consistent run on each cell, on 8 other inequivalent k-points, at 400 eV, with a Gaussian smearing of 0.1 eV and the PBE PAW datasets Al, Ti_pv and Rh. The runs have no spin, and no moments were tried. A periodic cell conducts perfectly by itself, so each one's conductivity, as a mean over directions, was summed with an added scattering rate η of 0.1 to 0.5 eV (a Lorentzian's half width), and fitted to 1/(ρ + aη) + cη. The result is the cells' mean ρ, and the extrapolation is our own. The atoms are at rest, so it leaves out phonons, as well as grain boundaries, surfaces, spin–orbit coupling and localisation beyond the cell.", "structures found by": "Three supercells of different shapes each had 106 Rh and 106 Al sites. In each, 13 random Al atoms were replaced by Ti. Each cell was shaken and relaxed on the learned potential PET-MAD, and PBEsol then relaxed its atoms and its cell. The disorder is frozen in, and wasn't annealed. We didn't calculate whether the crystal would hold so much, or would hold it in this form, so a real film may instead have other defects, clusters or a second phase.", "our tests": "We compared about 680 of our results with about 3 defects for each 100 sites, in PBEsol, with the dilute limit by another method and program, which they needn't match exactly. In hosts with ample carriers, about 530 defects with no spin gave a median of 0.99 times that limit, with four fifths between 0.78 and 1.22 times, and all between 0.3 and 2.5. Another 70 weak scatterers, whose limit is under 5 µΩ·cm, gave 0.8 to 2.3 times, and 34 that were run with spin 0.2 to 1.9. In semimetals and other hosts with few carriers, 46 gave 0.1 to 3.3 times. That leaves out the cases that we call unresolved and ten whose guests lay in another place, and no larger amount was compared. The functionals share these errors, so their spread is no bound on them.", "lab check": "This method narrowly passed its lab check on crystals. r²SCAN (or PBEsol, for three with moments) was off by a factor of 1.32 on average, where our limit for passing is 1.35, against the measured residual resistivities of 21 crystals with 2 to 26% of vacancies or solutes. It gave 0.6 to 1.3 times the measured value, but 3.5 times for one nitride whose perfect crystal is unstable. It put in the right order all ten pairs that differ only in amount, and whose measured values differ by over 20%. None had interstitials or exchanged atoms, and none was of NiAl, TiN, Ru, Mo, Rh or Ir.", "doubts": ["Some of these results are doubtful; see the notes after them."], "results": {"r²SCAN": {"the residual resistivity, in µΩ·cm": 72.6, "the same from each cell alone, µΩ·cm": [67.8, 83.3, 66.7], "the same from η of 0.2 to 0.6 eV, µΩ·cm": 88.8, "the same for the perfect crystal, which should give zero, µΩ·cm": 0.7, "states at the Fermi level, per eV and atom": 0.35, "the perfect crystal's states there": 0.23}, "PBEsol": {"the residual resistivity, in µΩ·cm": 75.5, "the same from each cell alone, µΩ·cm": [72.6, 85.1, 68.7], "the same from η of 0.2 to 0.6 eV, µΩ·cm": 91.3, "the same for the perfect crystal, which should give zero, µΩ·cm": 0.7, "states at the Fermi level, per eV and atom": 0.39, "the perfect crystal's states there": 0.25}, "LDA": {"the residual resistivity, in µΩ·cm": 77.0, "the same from each cell alone, µΩ·cm": [74.9, 86.3, 69.7], "the same from η of 0.2 to 0.6 eV, µΩ·cm": 92.6, "the same for the perfect crystal, which should give zero, µΩ·cm": 0.7, "states at the Fermi level, per eV and atom": 0.4, "the perfect crystal's states there": 0.25}}, "the methods' range, as % of their mean": 6, "the resistivity over the number of defects for each 100 of all the sites, µΩ·cm": {"r²SCAN": 12, "PBEsol": 12, "LDA": 13}, "the relaxed cells, in PBEsol": {"density, g/cm³": 8.25, "the perfect crystal's density, g/cm³": 8.22, "swelling over the perfect crystal with as many sites, % by volume (unsure by 0.5 points or more)": 1.6, "the largest principal strain of any cell against the perfect crystal, at equal volumes, % (unsure by up to 2 points)": 0.2, "rms move of the atoms from their sites, Å": 0.02, "shortest and typical distance from an atom of the first element to the nearest of the second, Å": {"Ti–Ti": [3.03, 3.45], "Ti–Al": [2.94, 2.98], "Ti–Rh": [2.56, 2.58], "Al–Al": [2.95, 2.97], "Al–Rh": [2.56, 2.58], "Rh–Rh": [2.94, 2.97]}}, "the first cell": {"vectors, Å": [[-0.001, -11.973, 5.968], [2.984, -5.984, -11.933], [14.92, 2.994, 2.983]], "atoms, Å": [["Al", 4.46, -10.46, -7.45], ["Al", 4.47, -16.46, -4.47], ["Al", 4.47, -13.47, -4.47], ["Al", 4.47, -13.47, -1.5], ["Al", 4.47, -10.47, -4.47], ["Al", 4.46, -10.47, -1.5], ["Al", 4.47, -10.5, 1.48], ["Al", 4.48, -10.48, 4.48], ["Al", 4.46, -7.49, -7.44], ["Al", 4.47, -7.48, -4.47], ["Al", 4.47, -7.48, -1.5], ["Al", 4.48, -7.48, 4.49], ["Al", 4.46, -4.5, -7.45], ["Al", 4.46, -4.49, -4.48], ["Al", 4.47, -4.5, -1.51], ["Al", 7.47, -10.46, -7.44], ["Al", 4.46, -13.47, 1.49], ["Al", 4.48, -1.49, -1.49], ["Al", 4.48, -1.48, 1.5], ["Al", 7.46, -16.48, -4.46], ["Al", 7.46, -13.47, -1.49], ["Al", 7.46, -10.45, -4.46], ["Al", 7.47, -10.47, -1.5], ["Al", 7.46, -10.47, 1.48], ["Al", 7.47, -10.49, 4.48], ["Al", 7.46, -7.48, -7.45], ["Al", 7.45, -7.49, -4.48], ["Al", 7.47, -7.49, -1.5], ["Al", 7.45, -7.47, 1.49], ["Al", 10.44, -13.46, -4.46], ["Al", 7.47, -4.49, -7.46], ["Al", 7.47, -4.49, -1.49], ["Al", 7.47, -4.49, 1.5], ["Al", 10.46, -10.46, -7.45], ["Al", 7.47, -1.49, -1.5], ["Al", 7.46, -1.5, 1.5], ["Al", 10.47, -7.48, -7.46], ["Al", 10.44, -4.49, -10.43], ["Al", 10.46, -13.47, -1.49], ["Al", 10.45, -10.46, -4.48], ["Al", 10.46, -10.47, 1.48], ["Al", 10.45, -7.48, -4.48], ["Al", 10.46, -7.48, -1.48], ["Al", 10.45, -7.47, 1.49], ["Al", 10.45, -7.46, 4.48], ["Al", 13.43, -13.47, -4.47], ["Al", 10.46, -4.5, -7.46], ["Al", 10.45, -4.5, -4.48], ["Al", 10.45, -4.51, -1.49], ["Al", 10.45, -4.49, 1.49], ["Al", 10.45, -4.48, 4.48], ["Al", 10.45, -1.5, -4.48], ["Al", 10.45, -1.5, 1.5], ["Al", 13.43, -7.48, -7.46], ["Al", 10.45, 1.48, 1.5], ["Al", 13.42, -13.47, -1.49], ["Al", 13.43, -10.46, -4.48], ["Al", 13.44, -10.47, -1.49], ["Al", 13.42, -10.47, 1.49], ["Al", 13.43, -10.48, 4.47], ["Al", 13.44, -7.47, -4.48], ["Al", 13.43, -7.48, -1.49], ["Al", 13.44, -7.46, 1.49], ["Al", 13.42, -7.48, 4.47], ["Al", 13.42, -7.47, 7.46], ["Al", 13.43, -4.49, -7.46], ["Al", 13.43, -4.51, -4.48], ["Al", 13.43, -4.49, -1.49], ["Al", 13.43, -4.49, 1.49], ["Al", 13.42, -4.48, 4.47], ["Al", 16.4, -10.46, -4.47], ["Al", 13.44, -1.51, -4.47], ["Al", 13.44, -1.5, -1.49], ["Al", 13.43, -1.51, 1.49], ["Al", 13.42, -1.49, 4.47], ["Al", 13.42, 1.49, 1.5], ["Al", 16.4, -4.5, -7.46], ["Al", 16.41, -10.47, -1.49], ["Al", 16.41, -10.48, 1.49], ["Al", 1.49, -13.48, 1.49], ["Al", 16.4, -7.48, -4.47], ["Al", 16.4, -7.47, -1.48], ["Al", 1.48, -10.48, -1.51], ["Al", 1.47, -10.49, 4.48], ["Al", 16.4, -4.49, -4.47], ["Al", 16.41, -4.49, -1.49], ["Al", 1.48, -7.48, -1.5], ["Al", 1.48, -7.48, 1.49], ["Al", 16.4, -1.49, -4.46], ["Al", 1.49, -4.49, -4.48], ["Al", 1.48, -4.49, -1.5], ["Al", 1.48, -4.49, 1.49], ["Al", 1.48, -1.5, -1.51], ["Ti", 4.48, -7.51, 1.49], ["Ti", 4.48, -4.44, 1.48], ["Ti", 7.45, -13.48, -4.47], ["Ti", 7.47, -7.48, 4.48], ["Ti", 7.45, -4.54, -4.49], ["Ti", 7.44, -13.45, 1.48], ["Ti", 10.46, -10.46, -1.49], ["Ti", 10.46, -10.43, 4.48], ["Ti", 10.46, -1.53, -1.48], ["Ti", 16.39, -13.47, -1.48], ["Ti", 1.48, -10.49, 1.49], ["Ti", 4.47, -13.46, -7.45], ["Ti", 4.47, -7.48, -10.44], ["Rh", 17.89, -8.97, -5.97], ["Rh", 14.9, -8.99, 8.94], ["Rh", 2.97, -14.96, -5.96], ["Rh", 2.98, -14.96, -2.97], ["Rh", 2.97, -11.96, -5.96], ["Rh", 2.98, -11.97, -2.98], ["Rh", 2.98, -11.98, -0.01], ["Rh", 2.98, -11.98, 2.99], ["Rh", 2.97, -8.98, -8.94], ["Rh", 2.97, -8.98, -5.96], ["Rh", 2.97, -8.98, -2.99], ["Rh", 2.97, -8.99, -0.02], ["Rh", 2.99, -9.0, 3.0], ["Rh", 2.97, -5.99, -8.93], ["Rh", 2.98, -5.99, -5.96], ["Rh", 2.97, -5.99, -2.99], ["Rh", 2.98, -5.98, 0.0], ["Rh", 2.99, -5.97, 2.98], ["Rh", 2.98, -2.99, -5.97], ["Rh", 2.98, -3.0, -2.99], ["Rh", 2.98, -2.99, -0.03], ["Rh", 2.99, 0.0, -0.01], ["Rh", 5.97, -14.98, -5.97], ["Rh", 5.96, -14.98, -2.97], ["Rh", 5.96, -11.95, -5.96], ["Rh", 5.96, -11.96, -2.98], ["Rh", 5.96, -11.97, -0.02], ["Rh", 5.96, -11.97, 2.99], ["Rh", 5.97, -8.97, -8.93], ["Rh", 5.96, -8.98, -5.96], ["Rh", 5.96, -8.98, -2.98], ["Rh", 5.97, -8.99, -0.02], ["Rh", 5.97, -8.99, 2.99], ["Rh", 5.97, -9.0, 5.98], ["Rh", 5.96, -5.98, -8.93], ["Rh", 5.96, -6.0, -5.97], ["Rh", 5.96, -6.0, -2.98], ["Rh", 5.96, -5.98, 0.0], ["Rh", 5.96, -5.97, 2.98], ["Rh", 5.96, -3.0, -5.97], ["Rh", 5.97, -3.0, -2.99], ["Rh", 5.97, -2.98, -0.01], ["Rh", 5.98, -2.98, 2.99], ["Rh", 5.97, 0.0, 0.01], ["Rh", 8.96, -14.97, -2.97], ["Rh", 8.95, -11.95, -5.96], ["Rh", 8.96, -11.96, -2.98], ["Rh", 8.96, -11.97, -0.01], ["Rh", 8.97, -11.96, 2.98], ["Rh", 8.96, -8.97, -5.96], ["Rh", 8.96, -8.97, -2.99], ["Rh", 8.95, -8.97, 0.0], ["Rh", 8.96, -8.97, 2.97], ["Rh", 8.96, -8.97, 5.99], ["Rh", 8.96, -5.99, -8.94], ["Rh", 8.96, -6.0, -5.98], ["Rh", 8.96, -6.0, -2.98], ["Rh", 8.96, -5.99, 0.0], ["Rh", 8.96, -5.97, 2.98], ["Rh", 8.95, -3.0, -5.96], ["Rh", 8.95, -3.01, -2.99], ["Rh", 8.95, -3.0, 0.0], ["Rh", 8.96, -2.99, 2.98], ["Rh", 8.96, 0.0, 0.01], ["Rh", 11.94, -14.97, -2.98], ["Rh", 11.95, -11.96, -5.96], ["Rh", 11.95, -11.97, -2.99], ["Rh", 11.95, -11.97, 0.01], ["Rh", 11.94, -11.97, 2.99], ["Rh", 11.95, -8.97, -5.96], ["Rh", 11.95, -8.96, -2.99], ["Rh", 11.95, -8.96, 0.01], ["Rh", 11.95, -8.96, 2.97], ["Rh", 11.94, -8.97, 5.98], ["Rh", 11.94, -5.99, -8.94], ["Rh", 11.94, -5.99, -5.97], ["Rh", 11.95, -5.99, -2.98], ["Rh", 11.94, -5.99, 0.0], ["Rh", 11.94, -5.97, 2.98], ["Rh", 11.93, -5.97, 5.97], ["Rh", 11.94, -3.0, -5.97], ["Rh", 11.95, -3.01, -2.99], ["Rh", 11.95, -3.01, 0.01], ["Rh", 11.94, -3.0, 2.99], ["Rh", 11.94, 0.0, 0.0], ["Rh", 11.94, -0.01, 2.98], ["Rh", 14.91, -14.97, -2.99], ["Rh", 14.91, -11.97, -2.98], ["Rh", 14.91, -11.97, 0.01], ["Rh", 14.92, -11.97, 2.98], ["Rh", 14.92, -8.97, -5.97], ["Rh", 14.92, -8.97, -2.98], ["Rh", 14.92, -8.98, 0.0], ["Rh", 14.91, -8.99, 2.98], ["Rh", 14.9, -8.99, 5.97], ["Rh", 14.92, -5.99, -5.96], ["Rh", 14.92, -5.98, -2.98], ["Rh", 14.92, -5.98, 0.0], ["Rh", 14.91, -5.98, 2.98], ["Rh", 14.9, -5.98, 5.97], ["Rh", 14.91, -3.0, -5.96], ["Rh", 14.92, -3.0, -2.98], ["Rh", 14.92, -2.99, 0.0], ["Rh", 14.91, -2.99, 2.98], ["Rh", 14.91, -0.01, 0.0], ["Rh", 14.91, -0.01, 2.97]]}, "notes_on_the_results": {"doubts": ["In r²SCAN, PBEsol and LDA a higher range of η moves the value by over 20%."]}, "run_times": ["relaxations with the learned potential PET-MAD, and not DFT, 4 runs (212 atoms): 23 to 36 s each on 4 vCPUs (AMD EPYC).", "PBEsol relaxation, in VASP, 4 runs (212 atoms): 643 to 2,233 s each on 32 vCPUs (AMD EPYC).", "r²SCAN single point with optical matrix elements, in VASP, 6 runs (212 atoms): 1,139 to 3,079 s each on 32 vCPUs (AMD EPYC, Intel Xeon).", "PBEsol single point with optical matrix elements, in VASP, 6 runs (212 atoms): 793 to 2,042 s each on 32 vCPUs (AMD EPYC, Intel Xeon).", "LDA single point with optical matrix elements, in VASP, 6 runs (212 atoms): 850 to 2,604 s each on 32 vCPUs (AMD EPYC, Intel Xeon)."]}